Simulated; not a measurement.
{"formula": "Ba4CaZn", "space_group": "P4/mmm", "property": "magnetic ground state among collinear orders", "method": {"name": "r²SCAN", "program": "dft", "known_error": "On metals with no moment on V to Ni or in an f shell in our tests, it told rightly whether a magnet has a net moment or is an antiferromagnet in 4 of 7, gave moments to 7 of 18 that have no magnetic order, and made weak magnets' moments several times too large. Its competing phases and elements may have used any of our builds. Put on one zero, their energies agreed within 0.13 meV per atom in nine of ten, but about one magnetic run in fifty ended in another state."}, "notes": ["The moments are spins alone, and a site's is that within a sphere whose radius is about 0.4 of its atom's shortest bond.", "A label such as Ba2 counts that element's sites, in the structure's order."], "caution": "Some of these results are doubtful; see the notes after them.", "structure": {"cell": {"a": 4.167, "c": 17.616}, "sites": [["Ba", "2g", 0, 0, 0.392], ["Ba", "2h", 0.5, 0.5, 0.1801], ["Ca", "1a", 0, 0, 0], ["Zn", "1d", 0.5, 0.5, 0.5]], "relaxed_in": "r²SCAN", "starting_structure": "a calculated one from the Alexandria database"}, "values": {"magnetic_order": "antiferromagnetic", "kind_of_order_is_decided_in_this_method": false, "net_moment_μB_per_formula_unit": 0.0, "site_moments_μB": {"Ba2": [0.07, -0.07]}}, "ground_state": {"method": "r²SCAN", "program": "dft", "energy_above_hull_meV_per_atom": 16}, "notes_on_the_results": {"notes": ["By their coarse meshes of k-points, the list's energies can be several meV off.", "The magnetic order is undecided, since the states that were compared may fill their orbitals differently. The values are for the one that ends lowest. Spins are parallel out to 5.89 Å, and opposed in all of the Ba2–Ba2 pairs at 6.35 Å and in all at 7.59 Å. The spins form alternating (001) layers, 6.3 to 11.3 Å apart. Only some starts reach its moments, and DFT often gives such a metal moments that the real one lacks, so this one's may not be real.", "This is the lowest state found from eight collinear starts. The list's distances and energies, per magnetic atom, are from rougher runs with fewer k-points, on the structure relaxed from parallel spins. With the two compared states relaxed and with the full k-points, this state lies 33 meV per magnetic atom below parallel spins. The atoms that count as magnetic here are half of the Ba.", "Started afresh as the opposed orders were, parallel spins lie at −49 meV per magnetic atom too, with another filling of the orbitals. So the differences from parallel spins in the list aren't couplings of the spins, and the order is in doubt."]}}